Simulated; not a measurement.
{"material": "amorphous Y₀.₆B₀.₄O₁.₅ on Si", "family": "amorphous insulators on silicon, germanium and other cubic channels", "design": {"channel": "Si", "host": "Y", "guest": "B", "share": 0.4, "nitrogen": 0}, "what": "one periodic stack of amorphous Y₀.₆B₀.₄O₁.₅ and Si(001), with two interfaces", "formula": "Y29B19O88Si88", "method": "A stack is periodic, with two abrupt interfaces on Si(001), and has no native oxide, interlayer, hydrogen or fixed charge. The insulator has just enough extra anions to take the electrons of the faces' cut bonds. The insulator was melted and quenched between the faces by the learned potential PET-MAD, with every mass set to 25 u, under restraints that keep the channel whole, its back bonds free of anions, the anions apart and the film unpolarised. Then r²SCAN relaxed it for up to about eight steps at one k-point, with the channel's inner planes held, and lined up the two sides by the potentials at their atoms. The insulator's edges are medians over 6 cells of the glass alone, which PET-MAD quenched and r²SCAN relaxed. They are from PBE0 with 1/ε∞ of exact exchange, in one snapshot of PET-MAD's zero-point and 300 K vibrations. The channel's edges are HSE06's at r²SCAN's lattice, with the valence edge raised as spin–orbit coupling raises r²SCAN's. The code is our DFT code, but for the channel's lattice and spin–orbit shift and the glass's ε∞, which are VASP's.", "check_against_measurements": {"summary": "This method failed its check, against internal photoemission from one group on 12 channels and photoemission from seven groups on silicon. Between channels, a change in the insulator's conduction edge over the channel's valence edge was 0.68 eV off (root mean square), where 0.5 was allowed and predicting no change gives 0.70. A change of insulator was 0.69 eV off for electrons, against 0.64, and 0.87 for holes, against 0.92. Without silica, both were about twice as far off as predicting no change. Against internal photoemission, the conduction edges of insulators other than silica lay 0.5 eV too low on silicon, on average, and 0.5 eV too high on germanium. Barriers for holes were 0.7 eV too high on average, and Al₂O₃'s and HfO₂'s on silicon 0.9 to 2.3 eV too high. Nine of the alloy channels weren't compared, SiGe among them. The channel's gap, which the barrier for electrons subtracts, is unchecked, as are the density, the permittivity and the bonds.", "properties": {}}, "caveats": ["The potential feels no long-range field, and it sets where the ions near the interface end up, and so the interface's dipole. Melting eight pairs again in r²SCAN moved their mean barriers by up to 0.7 eV, and the standard errors leave that out.", "A stack has a gap if r²SCAN gives it over 0.3 eV at its one k-point. The others are averaged in, and the mean is unsound if they are the majority.", "By our own rule, a cell is partly crystallised if its cations' strongest Bragg peak is over half a perfect crystal's. Glassy ones have 0.15 to 0.4 of it, and some lie between.", "The hybrid's gaps of these glasses can miss those of real films by about 2 eV either way. Silica's is 9.9 eV against a measured 8.9 (Afanas'ev and Stesmans, 2000)."], "against_photoemission": "This very pair wasn't compared. In the check's Y₂O₃ on Si, the insulator's conduction edge over the channel's valence edge is 0.13 eV below the median of 2 series of measurements (whose values span 0.4 eV), and the barrier for holes is 0.14 eV below the median of 2 series of measurements (whose values span 0.8 eV). This design may miss by another amount.", "this_stack": {"electron_barrier_ev": 2.145, "hole_barrier_ev": 3.557, "r2scan_gap_at_one_k_point_ev": 1.182}, "mean_of_all_stacks": {"electron_barrier_ev": 2.144, "hole_barrier_ev": 3.558, "percent_with_a_gap": 100.0}, "partly_crystallised": false, "strongest_bragg_peak_of_the_cations": 0.131, "mean_atom_of_the_channel_faces": {"bonds_to_insulator_anions": 2.062, "bonds_to_insulator_cations": 0.0, "bonds_along_the_face": 0.0, "share_with_under_four_bonds": 0.0}, "largest_force_left_ev_angstrom": 0.078, "quench_ps": 14.1, "structure_from_learned_potential": {"lattice_angstrom": [[10.88, 0.0, 0.0], [0.0, 10.88, 0.0], [0.0, 0.0, 31.362]], "sites_fractional": [["Si", 0.0274, 0.0173, 0.4312], ["Si", 0.2287, 0.2305, 0.4371], ["Si", 0.9753, 0.4891, 0.4344], ["Si", 0.2687, 0.7741, 0.4343], ["Si", 0.474, 0.9834, 0.436], ["Si", 0.7785, 0.2715, 0.4358], ["Si", 0.5284, 0.5172, 0.4308], ["Si", 0.7326, 0.7233, 0.4351], ["Si", 0.125, 0.3782, 0.3936], ["Si", 0.3726, 0.1272, 0.3919], ["Si", 0.1321, 0.8766, 0.3881], ["Si", 0.3784, 0.6279, 0.3917], ["Si", 0.6328, 0.3713, 0.3903], ["Si", 0.8798, 0.1271, 0.3904], ["Si", 0.6233, 0.8742, 0.3933], ["Si", 0.8728, 0.6257, 0.3888], ["Si", 0.0033, 0.2537, 0.3473], ["Si", 0.2537, 0.0036, 0.3459], ["Si", 0.001, 0.7515, 0.3471], ["Si", 0.251, 0.501, 0.3487], ["Si", 0.5006, 0.2498, 0.3482], ["Si", 0.7502, 0.9997, 0.3486], ["Si", 0.5011, 0.7517, 0.3473], ["Si", 0.7503, 0.4993, 0.3458], ["Si", 0.125, 0.125, 0.3035], ["Si", 0.375, 0.375, 0.3035], ["Si", 0.125, 0.625, 0.3035], ["Si", 0.375, 0.875, 0.3035], ["Si", 0.625, 0.125, 0.3035], ["Si", 0.875, 0.375, 0.3035], ["Si", 0.625, 0.625, 0.3035], ["Si", 0.875, 0.875, 0.3035], ["Si", 0.0, 0.0, 0.2602], ["Si", 0.25, 0.25, 0.2602], ["Si", 0.0, 0.5, 0.2602], ["Si", 0.25, 0.75, 0.2602], ["Si", 0.5, 0.0, 0.2602], ["Si", 0.75, 0.25, 0.2602], ["Si", 0.5, 0.5, 0.2602], ["Si", 0.75, 0.75, 0.2602], ["Si", 0.125, 0.375, 0.2168], ["Si", 0.375, 0.125, 0.2168], ["Si", 0.125, 0.875, 0.2168], ["Si", 0.375, 0.625, 0.2168], ["Si", 0.625, 0.375, 0.2168], ["Si", 0.875, 0.125, 0.2168], ["Si", 0.625, 0.875, 0.2168], ["Si", 0.875, 0.625, 0.2168], ["Si", 0.0, 0.25, 0.1734], ["Si", 0.25, 0.0, 0.1734], ["Si", 0.0, 0.75, 0.1734], ["Si", 0.25, 0.5, 0.1734], ["Si", 0.5, 0.25, 0.1734], ["Si", 0.75, 0.0, 0.1734], ["Si", 0.5, 0.75, 0.1734], ["Si", 0.75, 0.5, 0.1734], ["Si", 0.125, 0.125, 0.1301], ["Si", 0.375, 0.375, 0.1301], ["Si", 0.125, 0.625, 0.1301], ["Si", 0.375, 0.875, 0.1301], ["Si", 0.625, 0.125, 0.1301], ["Si", 0.875, 0.375, 0.1301], ["Si", 0.625, 0.625, 0.1301], ["Si", 0.875, 0.875, 0.1301], ["Si", 0.9979, 0.0, 0.0876], ["Si", 0.2533, 0.2494, 0.087], ["Si", 0.9959, 0.5049, 0.086], ["Si", 0.2491, 0.7495, 0.0846], ["Si", 0.4945, 0.004, 0.0844], ["Si", 0.7528, 0.2499, 0.0867], ["Si", 0.5021, 0.4975, 0.0864], ["Si", 0.7457, 0.7533, 0.086], ["Si", 0.1215, 0.3715, 0.047], ["Si", 0.377, 0.137, 0.0386], ["Si", 0.1239, 0.8844, 0.0424], ["Si", 0.3721, 0.6141, 0.0425], ["Si", 0.6347, 0.3792, 0.043], ["Si", 0.8648, 0.1128, 0.0437], ["Si", 0.6175, 0.8748, 0.0415], ["Si", 0.8728, 0.6342, 0.0413], ["Si", 0.0134, 0.224, 0.0076], ["Si", 0.2256, 0.0318, 0.9978], ["Si", 0.9629, 0.7964, 0.0018], ["Si", 0.237, 0.4919, 0.0004], ["Si", 0.5386, 0.2391, 0.997], ["Si", 0.7287, 0.0041, 0.9951], ["Si", 0.5136, 0.7238, 0.0014], ["Si", 0.7332, 0.526, 0.9972], ["Y", 0.2894, 0.6916, 0.723], ["Y", 0.9051, 0.7341, 0.7498], ["B", 0.9503, 0.2626, 0.9251], ["O", 0.1216, 0.573, 0.8771], ["Y", 0.7774, 0.1812, 0.5787], ["O", 0.9797, 0.2379, 0.5897], ["O", 0.5692, 0.1348, 0.7281], ["O", 0.1055, 0.698, 0.7683], ["O", 0.3329, 0.8507, 0.7689], ["O", 0.6279, 0.1204, 0.995], ["O", 0.2195, 0.7113, 0.9262], ["O", 0.3891, 0.602, 0.5379], ["O", 0.8614, 0.0808, 0.8042], ["B", 0.448, 0.1802, 0.7203], ["B", 0.6692, 0.3998, 0.6102], ["B", 0.9838, 0.3589, 0.7505], ["Y", 0.4483, 0.4602, 0.7728], ["O", 0.7433, 0.2045, 0.4797], ["O", 0.2713, 0.3936, 0.8306], ["O", 0.5421, 0.8659, 0.7949], ["Y", 0.8944, 0.9391, 0.9078], ["O", 0.9453, 0.2912, 0.9675], ["Y", 0.7492, 0.002, 0.4784], ["O", 0.0638, 0.9632, 0.8675], ["Y", 0.3524, 0.8885, 0.9015], ["O", 0.8595, 0.7623, 0.8801], ["O", 0.4256, 0.7179, 0.6097], ["O", 0.6322, 0.6173, 0.45], ["Y", 0.1738, 0.4347, 0.6869], ["O", 0.3188, 0.1054, 0.5855], ["O", 0.2701, 0.9724, 0.9537], ["O", 0.5554, 0.8917, 0.6014], ["O", 0.2632, 0.01, 0.8462], ["O", 0.5341, 0.0413, 0.4786], ["B", 0.4995, 0.6945, 0.9152], ["Y", 0.6943, 0.2928, 0.7129], ["Y", 0.2151, 0.3513, 0.8969], ["O", 0.9661, 0.9469, 0.4714], ["O", 0.0293, 0.9869, 0.6381], ["O", 0.3933, 0.2501, 0.7529], ["O", 0.9154, 0.4875, 0.8311], ["O", 0.7935, 0.7785, 0.4785], ["Y", 0.1217, 0.5078, 0.8001], ["O", 0.6251, 0.6291, 0.99], ["O", 0.2538, 0.7407, 0.8548], ["O", 0.5746, 0.4848, 0.6153], ["O", 0.8959, 0.1102, 0.6836], ["O", 0.7, 0.271, 0.7868], ["Y", 0.3127, 0.2031, 0.8149], ["O", 0.9988, 0.3561, 0.8992], ["O", 0.7319, 0.5591, 0.8621], ["O", 0.281, 0.2831, 0.4814], ["O", 0.04, 0.313, 0.7858], ["B", 0.8075, 0.5522, 0.8264], ["Y", 0.7629, 0.845, 0.5827], ["O", 0.8761, 0.3813, 0.4462], ["O", 0.4745, 0.4572, 0.4735], ["O", 0.7219, 0.2923, 0.8613], ["O", 0.3449, 0.5461, 0.6706], ["O", 0.3964, 0.1611, 0.6819], ["O", 0.516, 0.048, 0.9047], ["O", 0.3737, 0.2129, 0.8861], ["O", 0.5218, 0.7752, 0.8823], ["O", 0.084, 0.2323, 0.6867], ["Y", 0.0246, 0.4367, 0.5918], ["O", 0.8684, 0.8987, 0.9809], ["O", 0.5778, 0.447, 0.7203], ["O", 0.7789, 0.0054, 0.5415], ["O", 0.7055, 0.9825, 0.9398], ["Y", 0.9993, 0.752, 0.4996], ["Y", 0.5658, 0.5197, 0.5363], ["Y", 0.0562, 0.7654, 0.6298], ["Y", 0.9103, 0.573, 0.901], ["O", 0.2507, 0.7879, 0.6518], ["O", 0.7414, 0.7047, 0.6355], ["Y", 0.6873, 0.7682, 0.8393], ["O", 0.0181, 0.7472, 0.9523], ["Y", 0.1622, 0.8572, 0.8063], ["O", 0.4909, 0.5748, 0.9123], ["O", 0.997, 0.9251, 0.7736], ["O", 0.0138, 0.5578, 0.4777], ["O", 0.2671, 0.4236, 0.9565], ["B", 0.6383, 0.0038, 0.9032], ["O", 0.0075, 0.4731, 0.7365], ["O", 0.1954, 0.3564, 0.6224], ["O", 0.5002, 0.1289, 0.8337], ["O", 0.9119, 0.1564, 0.9069], ["O", 0.5533, 0.3913, 0.8289], ["O", 0.7847, 0.6316, 0.7943], ["O", 0.7093, 0.3198, 0.6419], ["B", 0.4666, 0.1361, 0.8758], ["O", 0.1263, 0.122, 0.4468], ["O", 0.1638, 0.5076, 0.5539], ["B", 0.1469, 0.0539, 0.8603], ["Y", 0.4241, 0.1926, 0.5325], ["O", 0.1984, 0.7186, 0.4753], ["B", 0.4479, 0.7986, 0.7787], ["O", 0.5751, 0.1583, 0.5779], ["B", 0.8876, 0.9681, 0.7883], ["O", 0.4653, 0.7641, 0.9527], ["Y", 0.2706, 0.5104, 0.4974], ["O", 0.788, 0.8872, 0.7844], ["B", 0.7992, 0.7163, 0.6733], ["B", 0.3738, 0.7645, 0.6479], ["O", 0.0671, 0.5662, 0.6445], ["Y", 0.5699, 0.6014, 0.6741], ["O", 0.4255, 0.3729, 0.5542], ["B", 0.9144, 0.0293, 0.6483], ["O", 0.129, 0.1776, 0.8567], ["O", 0.1175, 0.1334, 0.985], ["O", 0.7275, 0.395, 0.5708], ["O", 0.4559, 0.6726, 0.7691], ["O", 0.9598, 0.7641, 0.5671], ["Y", 0.4766, 0.0658, 0.6254], ["O", 0.698, 0.9763, 0.8661], ["O", 0.9132, 0.7741, 0.6791], ["Y", 0.1459, 0.1614, 0.6198], ["O", 0.9046, 0.2802, 0.7268], ["Y", 0.608, 0.4214, 0.9033], ["Y", 0.3347, 0.5014, 0.5983], ["Y", 0.6467, 0.0529, 0.7933], ["B", 0.1305, 0.6883, 0.9565], ["B", 0.1972, 0.6702, 0.8842], ["O", 0.2609, 0.5038, 0.7493], ["O", 0.6026, 0.7172, 0.5611], ["O", 0.1383, 0.6065, 0.9879], ["B", 0.9696, 0.2023, 0.6984], ["O", 0.8105, 0.0084, 0.6255], ["O", 0.3716, 0.8776, 0.448], ["O", 0.4491, 0.7735, 0.6825], ["O", 0.7449, 0.6691, 0.709], ["Y", 0.9145, 0.2502, 0.8396], ["B", 0.6558, 0.3185, 0.8245], ["O", 0.7739, 0.4933, 0.948], ["O", 0.5313, 0.3059, 0.9518], ["B", 0.5259, 0.7757, 0.5888]]}, "structure_after_r2scan": {"lattice_angstrom": [[10.88, 0.0, 0.0], [0.0, 10.88, 0.0], [0.0, 0.0, 31.362]], "sites_fractional": [["Si", 0.0268, 0.0176, 0.431], ["Si", 0.2245, 0.2303, 0.4365], ["Si", 0.9745, 0.4874, 0.4339], ["Si", 0.2684, 0.7773, 0.4341], ["Si", 0.4725, 0.984, 0.4351], ["Si", 0.7793, 0.2715, 0.4374], ["Si", 0.5249, 0.517, 0.43], ["Si", 0.7285, 0.7209, 0.4353], ["Si", 0.123, 0.3777, 0.3931], ["Si", 0.3704, 0.1279, 0.3919], ["Si", 0.1307, 0.8772, 0.388], ["Si", 0.3761, 0.6289, 0.3916], ["Si", 0.6323, 0.3704, 0.3914], ["Si", 0.8783, 0.1277, 0.3908], ["Si", 0.6214, 0.8732, 0.3931], ["Si", 0.8704, 0.6245, 0.3892], ["Si", 0.0021, 0.253, 0.347], ["Si", 0.2532, 0.0034, 0.3456], ["Si", 0.9999, 0.7505, 0.3472], ["Si", 0.2501, 0.5005, 0.3484], ["Si", 0.5004, 0.2495, 0.3483], ["Si", 0.7497, 0.9994, 0.3486], ["Si", 0.5, 0.7509, 0.3469], ["Si", 0.7491, 0.4976, 0.3459], ["Si", 0.125, 0.125, 0.3035], ["Si", 0.375, 0.375, 0.3035], ["Si", 0.125, 0.625, 0.3035], ["Si", 0.375, 0.875, 0.3035], ["Si", 0.625, 0.125, 0.3035], ["Si", 0.875, 0.375, 0.3035], ["Si", 0.625, 0.625, 0.3035], ["Si", 0.875, 0.875, 0.3035], ["Si", 0.0, 0.0, 0.2602], ["Si", 0.25, 0.25, 0.2602], ["Si", 0.0, 0.5, 0.2602], ["Si", 0.25, 0.75, 0.2602], ["Si", 0.5, 0.0, 0.2602], ["Si", 0.75, 0.25, 0.2602], ["Si", 0.5, 0.5, 0.2602], ["Si", 0.75, 0.75, 0.2602], ["Si", 0.125, 0.375, 0.2168], ["Si", 0.375, 0.125, 0.2168], ["Si", 0.125, 0.875, 0.2168], ["Si", 0.375, 0.625, 0.2168], ["Si", 0.625, 0.375, 0.2168], ["Si", 0.875, 0.125, 0.2168], ["Si", 0.625, 0.875, 0.2168], ["Si", 0.875, 0.625, 0.2168], ["Si", 0.0, 0.25, 0.1734], ["Si", 0.25, 0.0, 0.1734], ["Si", 0.0, 0.75, 0.1734], ["Si", 0.25, 0.5, 0.1734], ["Si", 0.5, 0.25, 0.1734], ["Si", 0.75, 0.0, 0.1734], ["Si", 0.5, 0.75, 0.1734], ["Si", 0.75, 0.5, 0.1734], ["Si", 0.125, 0.125, 0.1301], ["Si", 0.375, 0.375, 0.1301], ["Si", 0.125, 0.625, 0.1301], ["Si", 0.375, 0.875, 0.1301], ["Si", 0.625, 0.125, 0.1301], ["Si", 0.875, 0.375, 0.1301], ["Si", 0.625, 0.625, 0.1301], ["Si", 0.875, 0.875, 0.1301], ["Si", 0.9992, 0.9987, 0.0881], ["Si", 0.2545, 0.2482, 0.0866], ["Si", 0.9975, 0.5037, 0.0863], ["Si", 0.2502, 0.7474, 0.085], ["Si", 0.4952, 0.0032, 0.0847], ["Si", 0.7533, 0.2494, 0.0869], ["Si", 0.5027, 0.4963, 0.0864], ["Si", 0.7464, 0.7517, 0.0861], ["Si", 0.1202, 0.3691, 0.0465], ["Si", 0.379, 0.1341, 0.0381], ["Si", 0.1261, 0.8819, 0.0431], ["Si", 0.3709, 0.6111, 0.042], ["Si", 0.6348, 0.3771, 0.0429], ["Si", 0.865, 0.1103, 0.0446], ["Si", 0.6168, 0.8726, 0.0419], ["Si", 0.8743, 0.6317, 0.0413], ["Si", 0.0127, 0.2196, 0.0081], ["Si", 0.2264, 0.0278, 0.9985], ["Si", 0.9641, 0.7963, 0.0034], ["Si", 0.2349, 0.4893, 0.9999], ["Si", 0.5414, 0.2351, 0.9971], ["Si", 0.7309, 0.9992, 0.9961], ["Si", 0.5144, 0.7201, 0.002], ["Si", 0.7339, 0.5237, 0.9978], ["Y", 0.2874, 0.682, 0.7222], ["Y", 0.9061, 0.7238, 0.7488], ["B", 0.9494, 0.253, 0.9249], ["O", 0.1225, 0.5648, 0.8775], ["Y", 0.7718, 0.1812, 0.5712], ["O", 0.9721, 0.2399, 0.5856], ["O", 0.5754, 0.1242, 0.7308], ["O", 0.106, 0.6879, 0.7687], ["O", 0.3346, 0.8406, 0.7684], ["O", 0.6365, 0.1204, 0.9934], ["O", 0.2176, 0.7087, 0.9256], ["O", 0.3842, 0.5992, 0.5369], ["O", 0.8628, 0.0707, 0.8042], ["B", 0.4559, 0.1694, 0.7209], ["B", 0.6642, 0.398, 0.6086], ["B", 0.9817, 0.352, 0.7488], ["Y", 0.4489, 0.4498, 0.7711], ["O", 0.7463, 0.2043, 0.4821], ["O", 0.2703, 0.383, 0.8306], ["O", 0.544, 0.8541, 0.7945], ["Y", 0.8963, 0.9299, 0.9086], ["O", 0.9429, 0.2818, 0.9673], ["Y", 0.7474, 0.0002, 0.4752], ["O", 0.0655, 0.9527, 0.8674], ["Y", 0.3518, 0.8809, 0.9024], ["O", 0.8617, 0.753, 0.8804], ["O", 0.4187, 0.7147, 0.6085], ["O", 0.6281, 0.6155, 0.4514], ["Y", 0.1683, 0.4302, 0.6837], ["O", 0.3129, 0.1074, 0.5824], ["O", 0.2688, 0.9684, 0.9537], ["O", 0.5479, 0.8887, 0.6001], ["O", 0.2646, 0.0014, 0.8462], ["O", 0.5331, 0.0456, 0.4772], ["B", 0.5012, 0.6886, 0.9158], ["Y", 0.6935, 0.2836, 0.7103], ["Y", 0.216, 0.3415, 0.8973], ["O", 0.9647, 0.9459, 0.471], ["O", 0.0214, 0.9856, 0.6339], ["O", 0.3955, 0.2359, 0.753], ["O", 0.9177, 0.4796, 0.8312], ["O", 0.7903, 0.7764, 0.4787], ["Y", 0.1224, 0.4976, 0.7993], ["O", 0.6274, 0.628, 0.9899], ["O", 0.2552, 0.7307, 0.8541], ["O", 0.5706, 0.4837, 0.6146], ["O", 0.8894, 0.1087, 0.6797], ["O", 0.7049, 0.2667, 0.7865], ["Y", 0.3144, 0.1936, 0.8151], ["O", 0.9984, 0.3464, 0.8991], ["O", 0.7339, 0.5508, 0.8618], ["O", 0.2743, 0.2865, 0.481], ["O", 0.0355, 0.3049, 0.7843], ["B", 0.8101, 0.5439, 0.8261], ["Y", 0.7565, 0.8421, 0.5794], ["O", 0.8763, 0.3813, 0.4491], ["O", 0.4667, 0.456, 0.4721], ["O", 0.7225, 0.2855, 0.861], ["O", 0.3385, 0.5394, 0.6691], ["O", 0.4136, 0.1557, 0.6809], ["O", 0.518, 0.0401, 0.9057], ["O", 0.3742, 0.2029, 0.8865], ["O", 0.5234, 0.7684, 0.8827], ["O", 0.081, 0.2256, 0.6831], ["Y", 0.0193, 0.4377, 0.5883], ["O", 0.8692, 0.8995, 0.9827], ["O", 0.5768, 0.4378, 0.7188], ["O", 0.7731, 0.0002, 0.5385], ["O", 0.7058, 0.9711, 0.9406], ["Y", 0.9965, 0.7521, 0.4978], ["Y", 0.561, 0.5194, 0.5336], ["Y", 0.0517, 0.7636, 0.6277], ["Y", 0.911, 0.5628, 0.9012], ["O", 0.2454, 0.7813, 0.6521], ["O", 0.738, 0.708, 0.6351], ["Y", 0.6888, 0.7593, 0.8394], ["O", 0.0199, 0.7528, 0.9535], ["Y", 0.1653, 0.8481, 0.806], ["O", 0.493, 0.5686, 0.9132], ["O", 0.9993, 0.9154, 0.7736], ["O", 0.0198, 0.5568, 0.4767], ["O", 0.2663, 0.4201, 0.956], ["B", 0.6394, 0.9939, 0.904], ["O", 0.0065, 0.4671, 0.7356], ["O", 0.188, 0.3535, 0.6196], ["O", 0.503, 0.1199, 0.8345], ["O", 0.9122, 0.1465, 0.9065], ["O", 0.5538, 0.3837, 0.828], ["O", 0.7868, 0.6227, 0.794], ["O", 0.7041, 0.3184, 0.6402], ["B", 0.4683, 0.127, 0.8765], ["O", 0.1238, 0.1217, 0.4484], ["O", 0.1612, 0.508, 0.5525], ["B", 0.1474, 0.0442, 0.8597], ["Y", 0.4201, 0.1948, 0.5285], ["O", 0.1974, 0.723, 0.4755], ["B", 0.4497, 0.788, 0.7776], ["O", 0.5716, 0.1559, 0.5739], ["B", 0.8897, 0.9579, 0.7883], ["O", 0.466, 0.7595, 0.953], ["Y", 0.2626, 0.5146, 0.4946], ["O", 0.7903, 0.8767, 0.7848], ["B", 0.7985, 0.7133, 0.6725], ["B", 0.3684, 0.7575, 0.6473], ["O", 0.061, 0.5629, 0.6425], ["Y", 0.5697, 0.5954, 0.6734], ["O", 0.4268, 0.3704, 0.5537], ["B", 0.9062, 0.0283, 0.6441], ["O", 0.1286, 0.1677, 0.8559], ["O", 0.1184, 0.1299, 0.9858], ["O", 0.7205, 0.3945, 0.5688], ["O", 0.4568, 0.6621, 0.7673], ["O", 0.9541, 0.7613, 0.5659], ["Y", 0.4719, 0.0658, 0.6209], ["O", 0.6991, 0.9661, 0.8669], ["O", 0.9124, 0.7709, 0.6788], ["Y", 0.1361, 0.1596, 0.614], ["O", 0.9036, 0.2752, 0.7241], ["Y", 0.6095, 0.4147, 0.9036], ["Y", 0.3314, 0.4976, 0.5958], ["Y", 0.6485, 0.0436, 0.7936], ["B", 0.1291, 0.6876, 0.9562], ["B", 0.1978, 0.6626, 0.884], ["O", 0.2604, 0.493, 0.7482], ["O", 0.5965, 0.7138, 0.5603], ["O", 0.1353, 0.6022, 0.9865], ["B", 0.966, 0.1981, 0.6947], ["O", 0.8023, 0.0078, 0.6216], ["O", 0.3709, 0.8795, 0.4494], ["O", 0.4451, 0.763, 0.6816], ["O", 0.7468, 0.6597, 0.7077], ["Y", 0.9145, 0.2413, 0.839], ["B", 0.6574, 0.3123, 0.8238], ["O", 0.7738, 0.4882, 0.9484], ["O", 0.5306, 0.3001, 0.9514], ["B", 0.519, 0.7724, 0.5876]]}, "definitions": "The barrier for holes is the channel's valence edge less the insulator's, and that for electrons is the insulator's conduction edge less the channel's. By our own rule, the glass's valence edge passes over one filled level for every 20 anions, which in oxides usually puts it 0.2 to 0.7 eV under the highest, and with nitrogen can put it further. Its conduction edge passes over up to as many empty levels that are spread over fewer than ten atoms.", "run_times": ["r²SCAN and HSE06 on the channel's crystal in our DFT code (8 atoms): 26 s on 16 vCPUs (Intel Xeon).", "melt, quench and vibrations of the glass with PET-MAD, 6 runs (110 atoms): 1,364 to 1,529 s each on 4 vCPUs (Intel Xeon).", "r²SCAN relaxation of the glass in our DFT code, 6 runs (110 atoms): 277 to 984 s each on 16 vCPUs (AMD EPYC, Intel Xeon).", "levels of the glass in our DFT code, once with HSE06 and twice with dielectric-dependent PBE0, 6 runs (110 atoms): 266 to 336 s each on 16 vCPUs (AMD EPYC).", "melt and quench of the insulator on the channel with PET-MAD, 10 runs (224 atoms): 528 to 1,653 s each on 16 vCPUs (AMD EPYC, Intel Xeon).", "r²SCAN relaxation of the stack in our DFT code, 10 runs (224 atoms): 111 to 186 s each on 16 vCPUs (AMD EPYC, Intel Xeon)."]}